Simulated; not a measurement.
{"material": "HfO2 with Gd on 6.25% of the cation sites and compensating vacancies on 1.56% of the O sites, as a (111) film at +2% biaxial strain", "wanted": "its permittivity, stiffness and piezoelectric constants", "series": ["Fluorite oxides with 2 Gd on cation sites and 1 anion vacancy, in a cell of 32 formula units, as a (111) film at +2% strain: the host changes", "HfO2 with 2 X on cation sites and 1 anion vacancy, in a cell of 32 formula units, as a (111) film at +2% strain: the element X changes", "HfO2 with 2 Gd on cation sites and 1 anion vacancy, in a cell of 32 formula units, as a (111) film: the strain changes", "HfO2 with 2n Gd on cation sites and n anion vacancies, in a cell of 32 formula units, as a (111) film at +2% strain: the number n changes"], "method": "Plane-wave PAW DFT in our DFT code, at 0 K, in a neutral periodic cell of 32 formula units, Hf30Gd2O63, with a smooth cutoff centred at 570 eV (510 in HSE06). Structures were searched with the learned potential PET-MAD, and relaxed on the forces of r²SCAN+rVV10. The cations are in one fixed quasi-random arrangement. Vacancies and guest anions are on the lowest sites that a search of each stress-free phase found. The search for the tetragonal phase leans against forms in which Hf and Zr lose their eighth bond, so such a form can lie lower. The film is a bulk cell with no surfaces, whose plane is held at this strain from the same composition's stress-free polar phase (positive is tensile). It can stretch and shear out of that plane. The other phases are clamped to that plane, each in the lowest of the orientations that fit it best. One that wasn't found may last in an orientation that fits less well. The 4f shell of Gd is held in the core. Values in r²SCAN, PBEsol and LDA are each relaxed again in that functional, on its own lattice. Gaps are between the last filled and the first empty level on four k-points that include Γ, after a search for lower electronic states, and HSE06's are on the r²SCAN+rVV10 structures. Optical permittivities and Born charges are by perturbation theory, on k-points that our DFT code refines. The ions' harmonic response, the stiffness and the Berry phases are by finite differences on the k-point (¼, ¼, ¼).", "definitions": "Permittivities are relative and at fixed strain, stiffnesses are at fixed field, and piezoelectric constants are the proper ones. All are those of one domain, with no part from moving walls, hopping defects or a change of phase. Axes 1, 2 and 3 are x, y and z, which lie along or near each cell's a, b and c. In the polar phase a is the long axis, and c points along the polarisation as counted from the fluorite structure. The tetragonal phase has a cell like the fluorite's, and its fourfold axis is that of its largest shift, which is usually a. d33f is along the normal of the film, with the plane across it clamped. A mean is a third of the trace. Stiffnesses are the slopes of the stress in the strained state, and C13 is that of σ3. The effective polar frequency is that at which one vibration with all the Born charges' strength would give the ions' part of the permittivity. The shifts are means along axis 3, for a field or a strain along it, and linearity is tested only there. Coordinations are Hoppe's effective ones.", "known_errors": ["Mean errors of r²SCAN+rVV10 against measurements at room temperature, with marks that were set beforehand: monoclinic and polar fluorites' static permittivity, 17% on 4 values (mark 25%); bulk yttria-stabilised zirconia's static permittivity, 21% on 4 values (mark 20%) and 44% on 1 change with doping, which misses; doped tetragonal and cubic films' static permittivity, 41% on 6 values (mark 25%), which misses; yttria-stabilised zirconia's optical permittivity, 9% on 1 value (mark 10%).", "For HfO2 and its alloys alone, the sizes were off by these amounts: static permittivity −31 to +145% (8 values).", "For ZrO2 and its alloys alone, the sizes were off by these amounts: static permittivity −11 to +27% (6 values); optical permittivity +9% (1 value).", "Laboratories differ by up to about half on these permittivities. Stiffnesses, piezoelectric constants, strained films and uncompensated vacancies weren't checked against measurements.", "Against denser k-meshes, in one or two doped cells, the semilocal permittivities, stiffnesses and e33 moved by 0.2% at most, and the shears' e by under 2%, but the one k-point splits tetragonal HfO2's two equal principal values by up to 6%.", "In 16 polar cells VASP, along our DFT code's patterns of shifts, differed on average by 2.9% in the ions' part of ε33, 3.7% in e33 and 0.6% in C33.", "In 3 doped hafnias, the standard deviation between two or three quasi-random arrangements was 0 to 2% in the monoclinic phase's mean static permittivity, 1 to 5% in the polar one's, 18 to 39% in the tetragonal one's and 7 to 43% in e33.", "In 5 doped zirconias, the standard deviation between two or three quasi-random arrangements was 0 to 1% in the monoclinic phase's mean static permittivity, 1 to 10% in the polar one's, 2 to 7% in the tetragonal one's and 3 to 32% in e33."], "doubts": ["Some of these results are doubtful; see the notes after them."], "phases": {"polar orthorhombic (Pca2₁)": {"mean_static_permittivity": {"r²SCAN+rVV10": 24.3, "r²SCAN": 25.5, "PBEsol": 26.0, "LDA": 24.2}, "static_permittivity_normal_to_the_film": {"r²SCAN+rVV10": 22.6, "r²SCAN": 23.6, "PBEsol": 24.2, "LDA": 23.0}, "static_permittivity_11_22_33": {"r²SCAN+rVV10": [20.2, 25.5, 27.1], "r²SCAN": [20.7, 27.0, 29.0], "PBEsol": [21.6, 27.7, 28.7], "LDA": [20.6, 25.9, 26.3]}, "mean_optical_permittivity": {"r²SCAN+rVV10": 4.67, "r²SCAN": 4.64, "PBEsol": 5.07, "LDA": 5.09}, "e33_C_per_m2": {"r²SCAN+rVV10": -1.51, "r²SCAN": -1.64, "PBEsol": -1.43, "LDA": -1.35}, "e31_C_per_m2": {"r²SCAN+rVV10": -2.48, "r²SCAN": -3.24, "PBEsol": -2.44, "LDA": -1.69}, "e32_C_per_m2": {"r²SCAN+rVV10": -1.81, "r²SCAN": -2.02, "PBEsol": -1.76, "LDA": -1.52}, "e15_C_per_m2": {"r²SCAN+rVV10": -0.41, "r²SCAN": -0.56, "PBEsol": -0.41, "LDA": -0.23}, "e24_C_per_m2": {"r²SCAN+rVV10": 0.61, "r²SCAN": 0.57, "PBEsol": 0.66, "LDA": 0.74}, "d33f_pm_per_V": {"r²SCAN+rVV10": -0.53, "r²SCAN": -0.74, "PBEsol": -0.05, "LDA": 0.4}, "C11_C22_C33_GPa": {"r²SCAN+rVV10": [299, 372, 371], "r²SCAN": [247, 364, 364], "PBEsol": [285, 356, 356], "LDA": [342, 380, 376]}, "C23_C13_C12_GPa": {"r²SCAN+rVV10": [110, 79, 107], "r²SCAN": [104, 57, 85], "PBEsol": [108, 78, 103], "LDA": [120, 102, 129]}, "C44_C55_C66_GPa": {"r²SCAN+rVV10": [83, 62, 104], "r²SCAN": [81, 48, 97], "PBEsol": [77, 55, 97], "LDA": [82, 68, 107]}, "gap_eV": {"r²SCAN+rVV10": 3.89, "r²SCAN": 3.97, "PBEsol": 3.48, "LDA": 3.45, "HSE06": 5.0}, "lattice_constants_A": {"r²SCAN+rVV10": [5.293, 5.081, 5.11], "r²SCAN": [5.312, 5.095, 5.123], "PBEsol": [5.288, 5.08, 5.107], "LDA": [5.237, 5.039, 5.063]}, "what_explains_them_in_r²SCAN+rVV10": {"angles_deg": [91.4, 91.5, 91.3], "volume_per_cation_site_A3": 34.32, "density_g_per_cm3": 10.095, "by_element": {"Gd": {"coordination": 6.4, "bond_A": 2.309, "bader_charge_e": 2.2, "mean_born_charge_e": 4.01, "shift_against_O_pm_per_MV_per_cm": 1.24, "shift_against_O_pm_per_percent_of_strain": -1.98}, "Hf": {"coordination": 6.5, "bond_A": 2.137, "bader_charge_e": 2.73, "mean_born_charge_e": 5.17, "shift_against_O_pm_per_MV_per_cm": 0.95, "shift_against_O_pm_per_percent_of_strain": -1.04}, "O": {"coordination": 3.3, "bond_A": 2.144, "bader_charge_e": -1.37, "mean_born_charge_e": -2.59}}, "mean_stress_in_the_plane_GPa": 6.5, "anions'_mean_polar_shift_A": 0.251, "vacancies'_and_guest_anions'_sites": [{"what": "anion vacancy", "bonded_sites": ["Gd", "Hf", "Hf"], "nearest_dopant_A": 2.1}], "effective_polar_frequency_per_cm": 275, "ions'_part_of_the_permittivity_33": {"linear": 22.5, "between fields of ±1 MV/cm": 22.5}, "with_the_ions_clamped": {"e33_C_per_m2": 0.56, "C33_GPa": 424}, "ions'_part_of_e33_C_per_m2": {"linear": -2.06, "between strains of ±0.5%": -2.06}}}, "tetragonal (P4₂/nmc)": {"orientation": "It has its fourfold axis at about 55° to the film's normal.", "mean_static_permittivity": {"r²SCAN+rVV10": 27.1, "r²SCAN": 28.5, "PBEsol": 28.0, "LDA": 26.2}, "static_permittivity_normal_to_the_film": {"r²SCAN+rVV10": 24.0, "r²SCAN": 25.5, "PBEsol": 25.2, "LDA": 23.3}, "static_permittivity's_principal_values": {"r²SCAN+rVV10": [19.4, 27.8, 34.0], "r²SCAN": [19.6, 29.7, 36.1], "PBEsol": [20.8, 29.1, 34.3], "LDA": [20.2, 26.9, 31.5]}, "mean_optical_permittivity": {"r²SCAN+rVV10": 4.66, "r²SCAN": 4.63, "PBEsol": 5.05, "LDA": 5.09}, "gap_eV": {"r²SCAN+rVV10": 4.81, "r²SCAN": 4.84, "PBEsol": 4.27, "LDA": 4.23, "HSE06": 5.96}, "lattice_constants_A": {"r²SCAN+rVV10": [5.208, 5.108, 5.097], "r²SCAN": [5.23, 5.117, 5.112], "PBEsol": [5.2, 5.107, 5.096], "LDA": [5.147, 5.067, 5.052]}, "share_of_Hf_and_Zr_with_eight_bonds_of_those_that_vacancies_allow": {"r²SCAN+rVV10": 0.23, "r²SCAN": 0.23, "PBEsol": 0.23, "LDA": 0.27}, "what_explains_them_in_r²SCAN+rVV10": {"angles_deg": [91.2, 92.6, 92.0], "volume_per_cation_site_A3": 33.84, "density_g_per_cm3": 10.24, "by_element": {"Gd": {"coordination": 7.6, "bond_A": 2.353, "bader_charge_e": 2.22, "mean_born_charge_e": 4.0, "shift_against_O_pm_per_MV_per_cm": 1.18}, "Hf": {"coordination": 6.5, "bond_A": 2.133, "bader_charge_e": 2.73, "mean_born_charge_e": 5.17, "shift_against_O_pm_per_MV_per_cm": 1.05}, "O": {"coordination": 3.4, "bond_A": 2.144, "bader_charge_e": -1.37, "mean_born_charge_e": -2.59}}, "mean_stress_in_the_plane_GPa": 2.2, "anions'_mean_tetragonal_shift_along_a_b_c_A": [0.27, 0.02, 0.05], "vacancies'_and_guest_anions'_sites": [{"what": "anion vacancy", "bonded_sites": ["Hf", "Hf", "Hf", "Hf"], "nearest_dopant_A": 4.1}], "effective_polar_frequency_per_cm": 257, "ions'_part_of_the_permittivity_33": {"linear": 25.7, "between fields of ±1 MV/cm": 25.9}}}, "monoclinic (P2₁/c)": {"orientation": "It has its long axis (when stress-free) at about 55° to the film's normal, its twofold axis at about 55° to the film's normal and the normal within its obtuse angle.", "mean_static_permittivity": {"r²SCAN+rVV10": 18.1, "r²SCAN": 18.4, "PBEsol": 19.0, "LDA": 18.2}, "static_permittivity_normal_to_the_film": {"r²SCAN+rVV10": 18.8, "r²SCAN": 19.1, "PBEsol": 19.6, "LDA": 18.8}, "static_permittivity's_principal_values": {"r²SCAN+rVV10": [15.5, 19.2, 19.7], "r²SCAN": [15.4, 19.6, 20.2], "PBEsol": [15.9, 20.3, 20.7], "LDA": [15.4, 19.4, 19.8]}, "mean_optical_permittivity": {"r²SCAN+rVV10": 4.65, "r²SCAN": 4.62, "PBEsol": 5.04, "LDA": 5.07}, "gap_eV": {"r²SCAN+rVV10": 4.2, "r²SCAN": 4.32, "PBEsol": 3.77, "LDA": 3.67, "HSE06": 5.35}, "lattice_constants_A": {"r²SCAN+rVV10": [5.124, 5.309, 4.971], "r²SCAN": [5.146, 5.319, 4.986], "PBEsol": [5.123, 5.311, 4.965], "LDA": [5.072, 5.271, 4.921]}, "what_explains_them_in_r²SCAN+rVV10": {"angles_deg": [90.3, 95.1, 90.7], "volume_per_cation_site_A3": 33.68, "density_g_per_cm3": 10.289, "by_element": {"Gd": {"coordination": 6.7, "bond_A": 2.287, "bader_charge_e": 2.2, "mean_born_charge_e": 3.95, "shift_against_O_pm_per_MV_per_cm": 0.42}, "Hf": {"coordination": 6.6, "bond_A": 2.12, "bader_charge_e": 2.71, "mean_born_charge_e": 5.13, "shift_against_O_pm_per_MV_per_cm": 0.53}, "O": {"coordination": 3.3, "bond_A": 2.124, "bader_charge_e": -1.36, "mean_born_charge_e": -2.57}}, "mean_stress_in_the_plane_GPa": -3.1, "vacancies'_and_guest_anions'_sites": [{"what": "anion vacancy", "bonded_sites": ["Hf", "Hf", "Hf"], "nearest_dopant_A": 3.4}], "effective_polar_frequency_per_cm": 336, "ions'_part_of_the_permittivity_33": {"linear": 14.2, "between fields of ±1 MV/cm": 14.2}}}}, "changes": {"from": "HfO2 with Gd on 6.25% of the cation sites and compensating vacancies on 1.56% of the O sites, as a (111) film at 0% biaxial strain", "the polar phase's static permittivity normal to the film": {"r²SCAN+rVV10": 1.5, "r²SCAN": 1.8, "PBEsol": 1.8, "LDA": 1.7, "methods_agree_on_the_sign": "yes"}, "the polar phase's e33, in C/m²": {"r²SCAN+rVV10": -0.14, "r²SCAN": -0.41, "PBEsol": -0.16, "LDA": 0.06, "methods_agree_on_the_sign": "no"}, "the polar phase's d33 with its plane clamped, in pm/V": {"r²SCAN+rVV10": 1.55, "r²SCAN": 1.51, "PBEsol": 1.87, "LDA": 2.0, "methods_agree_on_the_sign": "yes"}, "the tetragonal phase's static permittivity normal to the film, with its fourfold axis at about 55° to the film's normal": {"r²SCAN+rVV10": -5.5, "r²SCAN": -3.2, "PBEsol": -6.0, "LDA": -5.9, "methods_agree_on_the_sign": "yes", "note": "In at least one method the other case's tetragonal cell is far from its pure phase."}}, "r²SCAN+rVV10_structure_of_the_polar_phase": {"cell_A": [[10.585, -0.114, -0.137], [-0.127, 10.16, -0.137], [-0.127, -0.114, 10.218]], "fractional_positions": {"Gd": "0.9879 0.9934 0.9975; 0.7633 0.4937 0.7455", "Hf": "0.9849 0.9900 0.5015; 0.0194 0.7527 0.7447; 0.0194 0.7566 0.2471; 0.9847 0.4892 0.9999; 0.9841 0.4897 0.4974; 0.0151 0.2597 0.7497; 0.0155 0.2609 0.2495; 0.7664 0.9905 0.7438; 0.7683 0.9975 0.2558; 0.7377 0.7685 0.0181; 0.7366 0.7596 0.4983; 0.7665 0.4935 0.2502; 0.7344 0.2568 0.0017; 0.7347 0.2549 0.4984; 0.4830 0.9891 0.9982; 0.4821 0.9922 0.4973; 0.4937 0.7606 0.7383; 0.5135 0.7572 0.2478; 0.4858 0.4879 0.0050; 0.4879 0.4870 0.5054; 0.5148 0.2525 0.7486; 0.5161 0.2576 0.2481; 0.2605 0.9953 0.7514; 0.2670 0.9958 0.2490; 0.2360 0.7552 0.0004; 0.2336 0.7592 0.4980; 0.2705 0.4903 0.7529; 0.2695 0.4939 0.2542; 0.2333 0.2617 0.0050; 0.2336 0.2576 0.5015", "O": "0.8464 0.8460 0.8695; 0.8864 0.8550 0.6254; 0.8632 0.8598 0.3784; 0.8787 0.8521 0.1350; 0.9406 0.5956 0.8265; 0.8282 0.5967 0.5559; 0.9362 0.5908 0.3152; 0.8124 0.5900 0.0586; 0.8707 0.3452 0.8786; 0.8870 0.3548 0.6214; 0.8613 0.3587 0.3741; 0.8853 0.3635 0.1282; 0.9294 0.0898 0.8025; 0.8135 0.0851 0.5640; 0.9351 0.0953 0.3261; 0.8119 0.0995 0.0848; 0.6054 0.8567 0.8784; 0.6280 0.8880 0.6255; 0.6112 0.8908 0.3773; 0.6337 0.9006 0.1285; 0.5906 0.6419 0.6048; 0.6832 0.6603 0.3216; 0.5739 0.6567 0.0764; 0.6100 0.3862 0.8782; 0.6285 0.3784 0.6174; 0.6149 0.3958 0.3734; 0.6351 0.3922 0.1256; 0.6780 0.1462 0.8285; 0.5709 0.1504 0.5768; 0.6787 0.1585 0.3235; 0.5641 0.1592 0.0728; 0.3576 0.8589 0.8712; 0.3794 0.8638 0.6200; 0.3606 0.8590 0.3709; 0.3893 0.8584 0.1218; 0.4481 0.5931 0.8320; 0.3334 0.6041 0.5856; 0.4361 0.5977 0.3354; 0.3243 0.5949 0.0799; 0.3631 0.3581 0.8777; 0.3861 0.3590 0.6283; 0.3646 0.3603 0.3796; 0.3846 0.3585 0.1297; 0.4320 0.0885 0.8234; 0.3182 0.0964 0.5757; 0.4333 0.0951 0.3257; 0.3179 0.0910 0.0719; 0.1185 0.8822 0.8671; 0.1347 0.8947 0.6205; 0.1131 0.8929 0.3755; 0.1432 0.8858 0.1288; 0.1897 0.6527 0.8226; 0.0765 0.6557 0.5715; 0.1836 0.6566 0.3242; 0.0690 0.6598 0.0709; 0.1173 0.3935 0.8780; 0.1381 0.3953 0.6272; 0.1155 0.3935 0.3772; 0.1370 0.4038 0.1278; 0.1776 0.1553 0.8294; 0.0693 0.1602 0.5725; 0.1837 0.1589 0.3237; 0.0736 0.1742 0.0803"}}, "notes_on_the_results": {"doubts": ["In every method the tetragonal cell has distorted with the cell's own period, and only 23 to 27% of the Hf and Zr that could have eight bonds keep them. That can halve its permittivity."]}, "run_times": ["one phase's search with PET-MAD, and its r²SCAN+rVV10 relaxations in our DFT code, 3 runs (95 atoms): 1,047 to 1,539 s each on 4 vCPUs (AMD EPYC).", "one phase's search with PET-MAD, and its r²SCAN+rVV10 relaxations in our DFT code, 3 runs (95 atoms): 1,189 to 1,769 s each on 8 vCPUs (AMD EPYC).", "one phase's r²SCAN+rVV10 relaxations in our DFT code as a clamped film, with starts and steps from PET-MAD, 3 runs (95 atoms): 228 to 673 s each on 8 vCPUs (AMD EPYC, Intel Xeon).", "r²SCAN+rVV10 relaxations and responses to fields and strains, for 3 phases, in our DFT code (95 atoms): 10,901 s on 16 vCPUs (Intel Xeon).", "the phases relaxed again in r²SCAN, in our DFT code, with steps from PET-MAD (95 atoms): 275 s on 8 vCPUs (Intel Xeon).", "r²SCAN relaxations and responses to fields and strains, for 3 phases, in our DFT code (95 atoms): 2,983 s on 16 vCPUs (Intel Xeon).", "the phases relaxed again in PBEsol, in our DFT code, with steps from PET-MAD (95 atoms): 193 s on 8 vCPUs (Intel Xeon).", "PBEsol relaxations and responses to fields and strains, for 3 phases, in our DFT code (95 atoms): 2,029 s on 16 vCPUs (Intel Xeon).", "the phases relaxed again in LDA, in our DFT code, with steps from PET-MAD (95 atoms): 504 s on 8 vCPUs (Intel Xeon).", "LDA relaxations and responses to fields and strains, for 3 phases, in our DFT code (95 atoms): 3,517 s on 16 vCPUs (Intel Xeon).", "HSE06 single points in our DFT code, with a search for lower electronic states (95 atoms): 1,143 s on 16 vCPUs (AMD EPYC)."]}